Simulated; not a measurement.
{"formula": "Na3CrF6", "space_group": "P2_1/c", "property": "band gap", "method": {"name": "HSE06, without phonons or spin–orbit coupling", "program": "dft", "known_error": "In our tests on 44 magnetic insulators of 3d metals, HSE06 missed the measured gap, mostly an edge of absorption, by 0.7 eV on average, and was usually too wide."}, "notes": ["Excitations within a partly filled d shell can absorb light far below this gap.", "The remaining notes are on the crystal's structure and ground state.", "r²SCAN+U can choose the wrong magnetic order, or give one to a crystal that really has none."], "caution": "The crystal's structure or ground state is in some doubt; see the notes after the results.", "structure": {"cell": {"a": 5.43, "b": 5.697, "c": 9.495, "beta": 124.27}, "sites": [["Na", "2a", 0, 0, 0], ["Na", "4e", 0.2246, 0.0621, 0.7445], ["Cr", "2d", 0.5, 0, 0.5], ["F", "4e", 0.16, 0.1783, 0.4466], ["F", "4e", 0.2591, 0.7216, 0.4272], ["F", "4e", 0.3934, 0.0562, 0.2731]], "relaxed_in": "r²SCAN+U (U = 1 eV on Cr)", "starting_structure": "a measured one from the Crystallography Open Database"}, "values": {"band_gap_eV": 5.99, "gap_type": "direct", "valence_top_at": "Γ", "conduction_bottom_at": "Γ", "least_direct_gap_eV": 5.99, "sizes_of_the_largest_moments_within_atomic_spheres_μB": {"Cr": 2.43}}, "ground_state": {"method": "r²SCAN+U", "program": "dft", "energy_above_hull_meV_per_atom": 0, "band_gap_eV": 4.23, "magnetic_order": "ferromagnetic", "kind_of_order_is_decided_in_this_method": false}, "notes_on_the_results": {"notes": ["Both edges belong to the majority spin.", "The remaining notes are on the crystal's structure and ground state.", "The magnetic order is undecided, since the lowest states are too close to rank with confidence.", "The gap depends on the order: in r²SCAN+U and on the same k-points, another state, with opposed spins and no net moment, has a gap that is 0.07 eV wider."]}, "run_times": {"this_property": ["HSE06 single point with band energies (20 atoms, 24 k-points, bands at 5 k-points, spin-polarised): 47 s on 16 vCPUs (AMD EPYC)."]}}